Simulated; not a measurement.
{"formula": "PbTaSbO6", "space_group": "P-31c", "property": "electric field gradients and quadrupole couplings", "method": {"name": "r²SCAN", "program": "dft", "known_error": "In our tests on 74 crystals, 83 quadrupole couplings of various elements lay typically 10% from the measured ones, and within 25% four times in five, though small ones can be far off."}, "notes": ["The gradients are for atoms at rest. Vzz is the tensor's principal value of largest size. A coupling is the size of eQVzz/h, for the isotope's tabulated quadrupole moment Q (Stone, IAEA, INDC(NDS)-0833, 2021).", "Spin–orbit coupling is left out, which can move the gradients at and beside Pb, Ta and Sb. In our tests it moved some heavy elements' by next to nothing, and Bi's in Bi₂Se₃ by over half.", "We haven't compared a gradient at Pb with measurement, so the known error doesn't cover it.", "The remaining notes are on the crystal's structure and ground state.", "The gap in r²SCAN is typically 20 to 30% too narrow, by our tests."], "values": {"sites": {"Pb": {"Vzz_1e21_V_per_m2": -5.11, "asymmetry": 0.0}, "Ta": {"Vzz_1e21_V_per_m2": 11.4, "asymmetry": 0.0, "isotope": "181Ta", "quadrupole_coupling_size_MHz": 877, "highest_NQR_line_MHz": 188}, "Sb": {"Vzz_1e21_V_per_m2": 1.51, "asymmetry": 0.0, "Vzz_axis": "along c", "isotope": "121Sb", "quadrupole_coupling_size_MHz": 19.8, "highest_NQR_line_MHz": 5.95}, "O": {"Vzz_1e21_V_per_m2": 6.05, "asymmetry": 0.54, "isotope": "17O", "quadrupole_coupling_size_MHz": 3.74, "highest_NQR_line_MHz": 1.07}}}, "structure": {"cell": {"a": 5.351, "c": 10.65}, "sites": [["Pb", "2b", 0, 0, 0], ["Ta", "2c", "1/3", "2/3", 0.25], ["Sb", "2d", "2/3", "1/3", 0.25], ["O", "12i", -0.0007, 0.3839, 0.147]], "relaxed_in": "r²SCAN", "starting_structure": "a calculated one from the Alexandria database"}, "ground_state": {"method": "r²SCAN", "program": "dft", "energy_above_hull_meV_per_atom": 51, "magnetic_order": "none"}, "notes_on_the_results": {"notes": ["By Löwdin's projections, Sb's p orbital along the axis of Vzz holds 0.58 electrons, and the two across it 0.59 each on average. These counts move charge from anions to cations, so they compare only between sites with like neighbours, and to about 0.03 electron. In our tests an imbalance of under 0.2 electron followed the gradient poorly."]}, "run_times": {"this_property": ["r²SCAN single point with electric field gradients (18 atoms, 196 k-points): 19 s on 4 vCPUs (Intel Xeon).", "r²SCAN single point (18 atoms, 196 k-points): 29 s on 4 vCPUs (Intel Xeon).", "Together these used 3.2 vCPU-minutes."]}}